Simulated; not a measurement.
{"formula": "Dy2O3", "space_group": "C2/m", "property": "a calculation that gave no result", "of": {"calculation": "a search for hops in a learned potential", "settings": {"ion": "O", "by": "interstitial"}}, "method": {"name": "a search for hops in a learned potential, for the crystal as relaxed in r²SCAN", "program": "UPET 0.3.1, and our DFT code"}, "notes": ["The remaining notes are on the crystal's structure and ground state.", "Dy is calculated as trivalent, with its 4f electrons held in the core, so their moment and levels are left out. Its PAW file is pslibrary's, regenerated with an added f projector that was set by agreement with VASP.", "The gap in r²SCAN is usually too narrow, but the 4f levels that are left out, above all Pr's and Tb's, can really lie inside a wide gap, and make the real one narrower still."], "caution": "The crystal's structure or ground state is in some doubt; see the notes after the results.", "structure": {"cell": {"a": 13.91, "b": 3.486, "c": 8.596, "beta": 100.07}, "sites": [["Dy", "4i", 0.135, 0, 0.487], ["Dy", "4i", 0.1907, 0, 0.1373], ["Dy", "4i", 0.4669, 0, 0.1869], ["O", "2a", 0, 0, 0], ["O", "4i", 0.0287, 0, 0.6564], ["O", "4i", 0.2941, 0, 0.3764], ["O", "4i", 0.3251, 0, 0.0299], ["O", "4i", 0.3721, 0, 0.7175]], "relaxed_in": "r²SCAN", "starting_structure": "a calculated one from the Open Quantum Materials Database"}, "ground_state": {"method": "r²SCAN", "program": "our DFT code", "energy_above_hull_meV_per_atom": 27, "magnetic_order_without_4f_moments": "none"}, "notes_on_the_results": {"notes": ["No barrier is given for interstitial O, since the search in the learned potential failed to reach the saddle of a hop that may decide the barrier. So DFT had no sound path to calculate. The search ran in the learned potential PET-OMat, in a supercell of 45 atoms that repeats every 8.6 Å, with the crystal's lattice held. The interstitial and its saddles were then relaxed again in a cell of 315 atoms (17.2 Å), whose energies are given. The potential has no notion of charge. The interstitial can rest in several forms. Form A is at (0.04, 0.14, 0.00), with 1 O at 1.48 Å. Form B, which is 0.45 eV higher, is a pair of O atoms 1.50 Å apart that share one O3 site. Form C, which is 0.48 eV higher, is at (0.28, 0.00, 0.46), with 3 Dy at 2.21 to 2.31 Å and 1 O at 1.49 Å. Form D, which is 0.50 eV higher, is at (0.32, 0.10, 0.29), with 3 Dy at 2.22 to 2.43 Å and 1 O at 1.48 Å. Energies are counted from the interstitial's lowest form. The interstitial's lowest hops are one from form C to form D, in which 2 atoms move together, by 0.90 and 0.76 Å, with its saddle at 0.50 eV; one from form B to form C, in which 2 atoms move together, by 1.08 and 0.85 Å, at 0.57 eV; one from form B to form D, in which the interstitial only turns in place, 2 atoms moving by 0.82 and 0.80 Å, at 0.57 eV; one from form A to form C, in which 2 atoms move together, by 2.95 and 2.78 Å, at 0.68 eV (1.12 in the smaller cell); one from form A to form C, in which 2 atoms move, but not in step, by 2.78 and 2.37 Å, at 0.71 eV (1.20 in the smaller cell). Of 40 candidate hops, 13 were followed to a saddle. As the potential relaxes them, without DFT, the hops that it followed to a saddle cross the crystal along b at 0.71 eV, which fails a check and may be far off. That figure doesn't count as a value. As the potential relaxes it, a form of the interstitial has equivalent places 0.7 Å apart, which the search counts as one. No saddle was sought for the step between them, so if the path needs that step, the barrier may be higher. Halfway along, and roughly relaxed by the potential in the smaller cell, 2 hops whose saddles weren't reached lie at 0.00 eV and 0.77 eV. The search broke down there, so that is no result. One of their bands had its highest image at 16.79 eV when given up, which is no result either. Every barrier, place, length and energy here, but the perfect crystal's, comes from structures that the learned potential relaxed and DFT didn't. Fixed settings of the search for hops, unless a run says otherwise: BFGS relaxes the defect's forms to 0.015 eV/Å or for 150 steps, whichever comes first. Each hop is first relaxed halfway along, in up to 5 of the roomiest ways past the atoms in between. Only hops that may bear on a barrier, and a few more, get a band, by one of those ways. Another way gets one only if its middle lies below that band's top, so a lower way can be missed. A band starts with 5 to 9 images between its ends, and has springs of 1 eV/Å² and the improved tangent. FIRE moves it to 0.3 eV/Å or for 25 steps, and then, with its top image climbing and looser limits for the others, to 0.04 eV/Å or for 80 steps. A band that passes a resting place is split there. A top image that hasn't settled is then moved on its own, by BFGS. A hop is given up if its ends relax to other places, if over 0.12 eV/Å is left on its top image, or if an atom jumps over 2.2 Å between images. In a larger cell BFGS relaxes each form and saddle to 0.01 eV/Å or for 110 steps, with a saddle kept from moving along its band. Any band still running 120 minutes into the search is stopped, and so is any relaxation at 180 minutes. Within one search, any second potential only recalculates the energies, with no atom moved, and its figures aren't given here.", "The remaining notes are on the crystal's structure and ground state.", "The crystal lies 27 meV per atom above another structure of this formula, one from the Materials Project in space group Ia-3."]}, "run_times": {"this_calculation": ["The learned potential PET-OMat, relaxations and nudged elastic bands for an interstitial's hops, then single points of the smaller cell in MACE-MPA-0 (46 atoms, at least 13 paths, minima and saddles relaxed again with 316 atoms): 42 min on 16 vCPUs (Intel Xeon)."]}}